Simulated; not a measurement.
{"property": "capture of carriers at a defect's level", "host": "β-Si₃N₄", "formula": "Si3N4", "space_group": "P6_3/m", "defect": "Zn on a site of Si", "symbol": "Zn_Si", "level": "(0/-1)", "series": ["Capture at the levels of Zn_Si in β-Si₃N₄", "Capture at the (0/-1) level of Zn_Si in β-Si₃N₄, alone and with a neighbouring defect", "Capture at the (0/-1) level of defects on a site of Si in β-Si₃N₄", "Capture at the (0/-1) level of Zn on a cation's site, in several hosts"], "method": "Every value is calculated by DFT, and not measured, in our plane-wave PAW DFT code. Each is under its method's name: the screened hybrid HSE06; DD-r²SCAN, which is r²SCAN with a share of 1/ε∞ = 0.248 of unscreened exact exchange; the middle-range hybrid HISS; or plain r²SCAN, whose gap is too narrow. The cell has 168 sites, on r²SCAN's lattice, with one mean-value k-point and smooth cutoffs centred on 480 eV (HSE06 and HISS) and 510 eV (DD-r²SCAN and r²SCAN). Each charge's start came from a search of many sites, shapes and spins in r²SCAN and HSE06. HSE06 relaxed those starts. To find two states that a downhill path joins, one charge's structure is then given the other charge and relaxed. Each method relaxed both states at those spins, and followed each along the line through the minima, with closed shells kept unpolarised. Lower electronic states were searched for at both minima's structures, and not at the other points. The points take a looser SCF tolerance than the default, which moved a test's energy by under 0.2 meV. Where the carrier leaves its orbital on the defect, the difference of the two curves is extended as a straight line. Levels have Kumagai and Oba's correction (Phys. Rev. B 89, 195205), and count from that method's own band edges. The ions beyond the cell are added, as a second vibration that a point charge displaces, to the relaxation energies, Huang–Rhys factors, light, barriers and cross-sections. Cross-sections follow Alkauskas, Yan and Van de Walle (Phys. Rev. B 90, 075202), on each method's anharmonic curves. All take HSE06's electron–phonon coupling with the bands within 26 meV of the edge, uncorrected for the cell's charge, and a point charge's Sommerfeld factor at HSE06's harmonic mean mass. That analysis is by our own code. There is no spin–orbit coupling, dispersion term, vibrational entropy or narrowing of the gap by vibrations.", "lab_check": {"result": "This kind missed most of the marks that were set before it was compared with measurements. Only its levels passed. The figures are HSE06's, mostly for Si, Ge and GaN, and no gate oxide or silicon nitride was checked.", "levels": "Passed in HSE06 and DD-r²SCAN, and missed in the other two. 55 of 57 were found, and missed by 0.13 eV on average (10% of the gap), and by up to 0.67. DD-r²SCAN's missed by 0.13, HISS's by 0.18 and r²SCAN's by 0.28. Differences within a host missed by 0.14 eV, which is 90% of their mean size, though those over 0.2 eV had the right sign in 93% of pairs. The only three in oxides (Ga₂O₃ and ZnO) were all about 0.4 eV too shallow (34 to 71% of their depth). HSE06's gaps of GaN and AlN are 8% too narrow, and the other hybrids' 5 to 16% too wide. Oxides' gaps may be further off.", "relaxation_energies": "Missed. 20 were too large by 0.17 eV on average (53% of the measured mean), as an offset and not a factor, and the other hybrids' were larger still. In GaN about 0.07 eV of that comes from how the measured ones are defined. Changes within a host were good to 28%, and those over 0.1 eV had the right sign in 96% of pairs. Ten phonon energies were 37% too low, largely as they leave out the ions beyond the cell.", "light": "Missed. All 16 energies were too low, by 0.45 eV on average (17%; DD-r²SCAN's missed by 12% and HISS's by 11%) and by up to 1.3 in ZnO, though changes over 0.2 eV within a host all had the right sign. Ten widths in GaN were within 11% on average, but their order was unreliable.", "cross_sections": "Missed badly. 30 of 44 got a value. The 16 that release under three times their relaxation energy were off by a median factor of 10, and by up to 10⁵. The other 14 were off by a median factor of about 6,000, and by up to 10¹⁰ or more, nearly all too low, as were all 7 at attractive centres.", "barriers": "Missed. The cross-sections' own had a value for only 11, which missed by 0.02 eV on average, or as much as their size. Of the 16 classical barriers on the curves, 8 were under 0.1 eV, and the rest were 0.12 to 2.3 eV. So a high barrier or a small cross-section here doesn't show that the real capture is slow."}, "known_error": "A random sample, of 69 levels of 25 defects, was repeated in HSE06 in a cell about twice as large, at one k-point. In gaps over 2 eV the levels moved by 0.3% of the gap on average, the relaxation energies by 1.5% of their mean and the barriers by 5% of theirs. In narrower gaps those were 1.3%, 7% and 27%, the last mostly in a few cases. Cross-sections typically moved under twofold, but at worst by over 10⁵ (in Ge). By the later, fuller set of those repeats, about one in nine distances between the minima, and one in seven Huang–Rhys factors, moved by 10% or more. Searching 26 crossings in all coordinates changed their barriers by about 20% of their mean, and lowered 5 by over 0.1 eV. In a small cell, VASP's HSE06 repeated 172 sums of the two relaxation energies to 0.3% of their mean in the wider gaps, and to 0.5% in the narrower. In one more it ended in another electronic state, and was 55% higher. A barrier that rests on an extended curve is rough. Searching 47 defects again, with three times the random moves, found a state that was over 0.1 eV lower at 5 of their 154 stable charges (3%), all in oxides.", "definitions": "Q is the mass-weighted distance along the straight line from the higher charge's minimum (x = 0) to the lower's (x = 1). A charge's relaxation energy is its energy at the other's structure above its own minimum. Its phonon energy is from the cell's curvature along Q about that minimum, and its Huang–Rhys factor counts the phonons in its relaxation. A barrier on the curves is the least classical energy at which the two states meet, with the carrier at its band's edge. Tunnelling or a crossing off the line can make a real activation energy far lower, and a repulsive centre's field adds to it. Marcus's is (released − λ)²/4λ, for the mean relaxation energy λ, where the two are within twofold. A capture is inverted if it releases more than the final charge's relaxation energy. Light's energies are vertical ones, between the level and that band's edge. They're given where they lie in the gap and both charges keep the carrier on the defect, and don't show that it glows. A width is at half height, for a Gaussian. It takes one vibration along the line for all those in the cell, and so is narrower than they would give wherever soft and stiff ones both take part. A cross-section is for direct capture by many phonons alone, into one final structure, and is the coefficient over √(3kT/m), with the density-of-states mass. It leaves out capture through excited or hydrogen-like states, other vibrations, Auger capture and light, so a real one can be far larger. The carrier is taken to be in its band, though many oxides trap holes by themselves. A host's atom between the sites, with an empty site beside it, has sometimes just swung aside by about 1 Å, with its bonds whole. A small v is a vacancy.", "band_gap_eV": {"HSE06": 5.77, "DD-r²SCAN": 6.95, "HISS": 6.62, "r²SCAN": 4.99}, "level_above_valence_band_eV": {"HSE06": 0.65, "DD-r²SCAN": 1.22, "HISS": 1.09, "r²SCAN": 0.34}, "distance_between_the_minima_u½Å": {"HSE06": 1.08, "DD-r²SCAN": 1.18, "HISS": 1.24, "r²SCAN": 0.44}, "longest_move_of_an_atom_Å": {"HSE06": 0.08, "DD-r²SCAN": 0.09, "HISS": 0.1, "r²SCAN": 0.03}, "part_of_each_relaxation_energy_from_ions_beyond_the_cell_eV": 0.21, "states": [{"charge": 0, "net_spin_μB": 2, "structure_in_HSE06": "One Zn lies on a 4-fold site of Si, with 4 N at 1.89 to 1.99 Å.", "relaxation_is_a_rough_one_from_an_extended_curve_in": "HSE06, DD-r²SCAN and r²SCAN", "relaxation_energy_eV": {"HSE06": 0.58, "DD-r²SCAN": 0.72, "HISS": 0.81, "r²SCAN": 0.28}, "phonon_energy_meV": {"HSE06": 52, "DD-r²SCAN": 57, "HISS": 59, "r²SCAN": 54}, "Huang_Rhys_factor": {"HSE06": 8.7, "DD-r²SCAN": 11.0, "HISS": 12.0, "r²SCAN": 2.9}}, {"charge": -1, "net_spin_μB": 1, "structure_in_HSE06": "One Zn lies on a 4-fold site of Si, with 4 N at 1.91 to 1.99 Å.", "relaxation_energy_eV": {"HSE06": 0.75, "DD-r²SCAN": 0.89, "HISS": 0.95, "r²SCAN": 0.32}, "phonon_energy_meV": {"HSE06": 64, "DD-r²SCAN": 66, "HISS": 66, "r²SCAN": 70}, "Huang_Rhys_factor": {"HSE06": 10.0, "DD-r²SCAN": 12.0, "HISS": 13.0, "r²SCAN": 3.2}}], "electron_capture": {"reaction": "Zn_Si(0) + e⁻ → Zn_Si(-1)", "centre": "neutral", "energy_released_eV": {"HSE06": 5.11, "DD-r²SCAN": 5.73, "HISS": 5.53, "r²SCAN": 4.64}, "barrier_rests_on_an_extended_curve_in": "HSE06, DD-r²SCAN, HISS and r²SCAN", "barrier_on_the_curves_eV": {"HSE06": "over 2.5", "DD-r²SCAN": "over 2.5", "HISS": "over 2.5", "r²SCAN": "over 2.5"}, "Marcus's_barrier_eV": {"HSE06": "over 2.5", "DD-r²SCAN": "over 2.5", "HISS": "over 2.5", "r²SCAN": "over 2.5"}, "emitted_light_eV": {"HSE06": 4.36, "DD-r²SCAN": 4.85, "HISS": 4.58, "r²SCAN": 4.33}, "its_width_at_0_K_eV": {"HSE06": 0.6, "DD-r²SCAN": 0.63, "HISS": 0.64, "r²SCAN": 0.45}, "absorbed_light_that_frees_the_carrier_eV": {"HISS": 6.34}, "doubts_on_the_cross_section": "In HSE06 the capture releases over three times its relaxation energy, where one vibration gives far too little, and other routes usually take over. The coupling along the line is very weak, as it is where symmetry forbids it, so other vibrations, or a band just past the edge, may carry the capture.", "direct_multiphonon_cross_section_at_300_K_cm²": {"HSE06": "under 1e-24", "DD-r²SCAN": "under 1e-24", "HISS": "under 1e-24", "r²SCAN": "under 1e-24"}, "in_HSE06": {"coupling_eV_per_u½Å": 0.0027, "coupling_taken_at": "Zn_Si(0)", "Sommerfeld_factor_at_300_K": 1.0}}, "hole_capture": {"reaction": "Zn_Si(-1) + h⁺ → Zn_Si(0)", "centre": "attractive", "energy_released_eV": {"HSE06": 0.65, "DD-r²SCAN": 1.22, "HISS": 1.09, "r²SCAN": 0.34}, "barrier_rests_on_an_extended_curve_in": "HSE06, DD-r²SCAN, HISS and r²SCAN", "barrier_on_the_curves_eV": {"HSE06": 0.0, "HISS": 0.04, "r²SCAN": 0.0}, "Marcus's_barrier_eV": {"HSE06": 0.0, "DD-r²SCAN": 0.05, "HISS": 0.01, "r²SCAN": 0.0}, "emitted_light_eV": {"HISS": 0.29}, "absorbed_light_that_frees_the_carrier_eV": {"HSE06": 1.4, "DD-r²SCAN": 2.1, "HISS": 2.04, "r²SCAN": 0.66}, "doubts_on_the_cross_section": "A value over 4.2e-14 cm² passes what s-wave scattering allows at 300 K, so it only shows that the capture is very fast.", "direct_multiphonon_cross_section_at_300_K_cm²": {"HSE06": 2.7e-12, "DD-r²SCAN": 6.5e-13, "HISS": 1.9e-12, "r²SCAN": 6.2e-13}, "its_range_among_the_hybrids_in_decades": 0.6, "in_HSE06": {"coupling_eV_per_u½Å": 0.21, "coupling_taken_at": "Zn_Si(0)", "Sommerfeld_factor_at_300_K": 21.0, "coefficient_at_300_K_cm³_per_s": 3.1e-05, "cross_section_cm²": {"150 K": 5.4e-12, "450 K": 1.7e-12}, "its_activation_energy_near_300_K_eV": -0.03}}, "agreement_between_methods": {"the_level_lies": {"in the gap's lower half": "HSE06, DD-r²SCAN, HISS and r²SCAN"}, "the_lower_barrier_on_the_curves_is": {"the hole's": "HSE06, DD-r²SCAN, HISS and r²SCAN"}, "the_electron's_capture_is": {"inverted": "HSE06, DD-r²SCAN, HISS and r²SCAN"}, "the_hole's_capture_is": {"inverted": "HSE06, DD-r²SCAN, HISS and r²SCAN"}, "range_of_λ_among_the_hybrids_as_percent_of_its_mean": 27}, "atoms_in_HSE06": {"orbital_that_takes_the_carrier": "By Löwdin's projections at x = 0.5 and one k-point, which can make like atoms differ, it has 50% on N4 (mostly p), 6% on N1 (mostly p) and 6% on N2 (mostly p), and 9% on the half of the atoms that is furthest from the defect.", "bonds_and_near_distances_that_change_most_Å_from_0_to_-1": ["N4–Si1 1.732 → 1.658", "Si2–N4 1.732 → 1.658", "N4–Zn1 1.987 → 1.918", "N3–Zn1 1.948 → 1.992", "N5–Si2 1.728 → 1.756", "Si1–N6 1.728 → 1.757"], "columns": "atom | place at x = 0, in Å from the defect's middle | move to x = 1, in Å | moments at x = 0 and 1, in μB | Bader charges likewise", "nearest_atoms": ["Zn1 | 0.00 0.00 0.00 | -0.04 -0.06 0.00 | 0.06 0.02 | 1.21 1.20", "N1 | -0.88 0.41 -1.62 | 0.02 0.07 -0.01 | 0.04 0.01 | -2.21 -2.24", "N2 | -0.88 0.41 1.62 | 0.02 0.07 0.01 | 0.04 0.01 | -2.21 -2.24", "N3 | 1.83 0.68 0.00 | -0.01 -0.01 0.00 | 0.63 0.64 | -1.69 -1.69", "N4 | 0.30 -1.97 0.00 | -0.01 0.02 0.00 | 0.60 0.00 | -1.73 -2.26", "Si1 | 0.27 -2.81 1.51 | 0.01 0.04 -0.07 | 0.04 0.00 | 3.19 3.19", "Si2 | 0.27 -2.81 -1.51 | 0.01 0.04 0.07 | 0.03 0.00 | 3.19 3.19", "N5 | 0.26 -1.81 -2.93 | -0.01 0.01 0.02 | 0.00 0.00 | -2.39 -2.39", "N6 | 0.26 -1.81 2.93 | -0.01 0.01 -0.02 | 0.00 0.00 | -2.39 -2.39"]}, "curves_in_HSE06": {"columns": "x | Q in u½Å | the cell's energy in eV above its own minimum, of Zn_Si(0) | of Zn_Si(-1). Brackets mark a point that the curve leaves out, as one charge's electrons are changing their state there or before it, and a dash one that wasn't obtained.", "points": ["-2.54 | -2.75 | 2.590 | –", "-1.86 | -2.01 | 1.394 | –", "-1.22 | -1.32 | 0.602 | –", "-0.63 | -0.68 | 0.159 | (1.204)", "0.00 | 0.00 | 0.000 | 0.543", "0.25 | 0.27 | 0.023 | 0.310", "0.50 | 0.54 | 0.084 | 0.140", "0.75 | 0.81 | (0.168) | 0.035", "1.00 | 1.08 | (0.261) | 0.000", "1.50 | 1.62 | (0.520) | 0.147", "2.00 | 2.16 | (1.017) | 0.611", "2.50 | 2.70 | (1.826) | 1.412", "3.01 | 3.24 | – | 2.614"]}, "host_crystal": {"primitive_cell_Å": ["0.0000 0.0000 -2.9061", "3.8027 -6.5865 0.0000", "-7.6055 0.0000 0.0000"], "supercell_matrix": [[0, 2, 1], [0, 1, -1], [-4, -1, 0]], "nearest_image_Å": 13.2, "means_over_directions_in_r²SCAN": {"optical_permittivity": 4.02, "static_permittivity": 7.75, "mean_longitudinal_optical_phonon_meV": 130}, "masses_of_one_band_and_valley_in_HSE06": {"electron": {"density_of_states": 0.71, "harmonic_mean": 0.47}, "hole": {"density_of_states": 1.0, "harmonic_mean": 0.96}}}, "run_times": ["HSE06 relaxation and search for lower electronic states in our DFT code, 3 runs (168 atoms): 22 to 29 s each on one H200.", "HSE06 in our DFT code: both charges' relaxations, the points of both curves, and the searches for lower electronic states (168 atoms): 143 s on one H200.", "HSE06 relaxation of the perfect supercell, and band edges in the primitive cell, in our DFT code (168 atoms): 27 s on one H200.", "HSE06 electron–phonon couplings with the band edges in our DFT code (168 atoms): 119 s on one H200.", "DD-r²SCAN in our DFT code: both charges' relaxations, the points of both curves, and the searches for lower electronic states (168 atoms): 182 s on one H200.", "DD-r²SCAN relaxation of the perfect supercell, and band edges in the primitive cell, in our DFT code (168 atoms): 17 s on one H200.", "HISS in our DFT code: both charges' relaxations, the points of both curves, and the searches for lower electronic states (168 atoms): 170 s on one H200.", "HISS relaxation of the perfect supercell, and band edges in the primitive cell, in our DFT code (168 atoms): 37 s on one H200.", "r²SCAN in our DFT code: both charges' relaxations, the points of both curves, and the searches for lower electronic states (168 atoms): 525 s on 32 vCPUs (AMD EPYC).", "r²SCAN relaxation of the perfect supercell, and band edges in the primitive cell, in our DFT code (168 atoms): 12 s on 32 vCPUs (AMD EPYC)."]}